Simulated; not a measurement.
{"formula": "LaScO3", "space_group": "Pnma", "property": "point defect", "of": {"defect": "O vacancy", "site": ["O", "4c", 0.4679, 0.25, 0.598]}, "method": {"name": "DD-RSH-CAM supercell at one k-point, with the atoms held where r²SCAN left them after a search in PBEsol, and corrected for its size", "program": "VASP 6.6.1, with our DFT code for the band gap and the permittivities, and pydefect 0.10.1 for the correction", "known_error": "Seven anion vacancies' levels were 0.2 eV from measured ones on average."}, "notes": ["In our tests on nine oxides of Zn, Cd or main-group metals, DD-RSH-CAM's gap was always wider than the measured one, by 0.7 eV on average. So this gap may be too wide, and levels may lie nearer one edge or both than is given.", "The remaining notes are on the crystal's structure and ground state.", "The gap in r²SCAN is typically 20 to 30% too narrow, by our tests."], "caution": "Some of these results are doubtful; see the notes after them.", "structure": {"cell": {"a": 5.796, "b": 8.097, "c": 5.678}, "sites": [["La", "4c", 0.0438, 0.25, 0.4891], ["Sc", "4a", 0, 0, 0], ["O", "4c", 0.4679, 0.25, 0.598], ["O", "8d", 0.2042, 0.5522, 0.7043]], "relaxed_in": "r²SCAN", "starting_structure": "a measured one from the Crystallography Open Database"}, "values": {"host_band_gap_eV": 7.22, "stable_charges": [2, 1, 0], "further_charges_may_be_stable": true, "transition_levels": [{"charges": "+2/+1", "above_valence_band_eV": 3.86, "below_conduction_band_eV": 3.36}, {"charges": "+1/0", "above_valence_band_eV": 4.88, "below_conduction_band_eV": 2.34}]}, "ground_state": {"method": "r²SCAN", "program": "our DFT code", "energy_above_hull_meV_per_atom": 0, "magnetic_order": "none"}, "notes_on_the_results": {"notes": ["Charges from +2 to 0 were calculated, in a supercell of 80 atoms whose images lie 11.4 Å apart. There, at one mean-value k-point, away from Γ, VASP relaxed six defect structures with PBEsol, and then, with r²SCAN, the best at each charge that the defect held. A relaxation stops, often at its first step in the second functional, once it is predicted to gain under 4 meV more in the first or 8 meV in the second, and that gain is counted. One that runs out of steps may have up to 50 meV left. The size correction (after Kumagai and Oba) uses a static permittivity of 29 to 31 by axis. Of two sites it is on the one that is lowest at a charge of +2, by 0.07 eV in PBEsol. Its other charges were started only there, and on another site its levels may differ.", "VASP then ran DD-RSH-CAM on three of the defect's structures and on the perfect cell, with the atoms held. Those are the states that were stable in r²SCAN or might become so, and the hybrid hasn't tested any other charge. The valence-band top is the perfect cell's highest level, moved by r²SCAN's step from its k-point to the true top, and the gap of 7.2 eV is DD-RSH-CAM's by our DFT code. DD-RSH-CAM's share of exact exchange falls from 100% at short range to 22% at long range, which is the inverse of the crystal's electronic permittivity, and is half way between at 0.3 Å.", "As the Fermi level rises through the gap, the defect's charge goes from +2 to +1, then 0. (+2/+1) lies 3.86 eV above the valence-band top and 3.36 eV below the conduction-band bottom. (+1/0) lies 4.88 eV above the valence-band top and 2.34 eV below the conduction-band bottom. No negative state was found to be stable in the gap.", "Counting from the valence-band top, the study from r²SCAN's energies, in HSE06's gap of 5.8 eV, has (+2/+1) at 3.19 eV; (+1/0) at 4.15 eV. That puts (+2/+1) 2.66 eV and (+1/0) 1.70 eV below HSE06's conduction-band bottom.", "At a charge of +2, its 2 nearest Sc (at first 2.11 Å away) move about 0.2 Å outwards, and its 2 nearest La (at first 2.39 to 2.53 Å away) move about 0.15 Å outwards. At a charge of +1, with one unpaired electron and 71% of the atoms' spin on two La and two Sc, its 2 nearest Sc (at first 2.11 Å away) move about 0.1 Å outwards, and its 2 nearest La (at first 2.39 to 2.53 Å away) move about 0.1 Å outwards. At a charge of 0, its 2 nearest Sc (at first 2.11 Å away) move by under 0.05 Å on average, and its 2 nearest La (at first 2.39 to 2.53 Å away) move about 0.05 Å outwards.", "Much of the conduction-band bottom lies on La, whose 4f levels r²SCAN misplaces, so the defect's levels are less sure than usual. No run was made at a negative charge, since the search stops where PBEsol shows no level of the defect's own for more electrons, so such a state isn't ruled out."]}, "run_times": {"this_property": ["Our DFT code, r²SCAN DFPT permittivity and Born charges with their ground state (20 atoms, 36 k-points, further k-points of its own for the field's response): 14 s on 16 vCPUs (AMD EPYC).", "Our DFT code, RPA@r²SCAN dielectric matrix at one q-point with its ground state (20 atoms, 2 k-points, 1,112 empty bands, 150 eV screening cutoff): 23 s on 16 vCPUs (AMD EPYC).", "Our DFT code, DD-RSH-CAM single point (20 atoms, 24 k-points): 59 s on 16 vCPUs (AMD EPYC).", "Our DFT code, DD-RSH-CAM's screened stand-in single point with band energies (20 atoms, 24 k-points, bands at 4 k-points): 1.7 min on 16 vCPUs (AMD EPYC).", "Our DFT code, r²SCAN single point (20 atoms, 36 k-points): 10 s on 4 vCPUs (AMD EPYC).", "Our DFT code, HSE06 single point with band energies (20 atoms, 24 k-points, bands at 4 k-points): 71 s on 16 vCPUs (AMD EPYC).", "Our DFT code, r²SCAN single point with band energies (20 atoms, 90 k-points, bands at 4 k-points): 12 s on 4 vCPUs (AMD EPYC).", "Our DFT code, r²SCAN DFPT Γ-point phonons, permittivity and Born charges with their ground state (20 atoms, 36 k-points, further k-points of its own for the field's response): 31 s on 16 vCPUs (AMD EPYC).", "pydefect, finite-size charge corrections, 8 runs: 2 to 3 s each on 4 vCPUs, summing to 18 s.", "Its runs, timed or not, include those on the perfect crystal, and the semilocal search for the defect's structures."]}}